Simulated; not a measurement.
{"formula": "NbCo2", "space_group": "Fd-3m", "property": "relaxed structure and ground state", "method": {"name": "r²SCAN", "program": "VASP 6.6.1", "in_general": "The crystal is relaxed with density functional theory in VASP, a plane-wave PAW code, using r²SCAN, a meta-GGA functional, with spin. DFT starts from a learned potential's guess (PET-MAD or PET-OMat) where that lies near the starting structure, and from the starting structure too where the guess goes far. A few collinear magnetic orders are tried wherever a moment survives, and the relaxation keeps the starting symmetry unless such an order lowers it. All this is at 0 K, for perfectly ordered crystals, without zero-point energy, spin–orbit coupling, a Hubbard U or long-range dispersion forces. VASP gives the energies, forces and stresses, and our own optimiser moves the atoms and the cell, with the stress corrected for the finite cutoff.", "caveats": ["In our tests r²SCAN made most magnetic metals' net moments too large, a few by over half. A weak moment can be several times too large, and even a large one may not be real.", "r²SCAN puts the magnetic metals Cr, Fe and Co too low in energy beside many of their compounds, so one that has been made can seem unstable, most of all where that element is among its competing phases. In our tests, the formation energies of CoSb, Co₂P, Zr₂Co, HfCo₂, FeGe, FeSi and Cr₃Si lay about 0.1 to 0.2 eV per atom above measured ones, but those of Pt's alloys with Cr or Fe (CrPt₃, FePt, FePt₃ and Fe₃Pt) lay about as far below."]}, "notes": ["r²SCAN puts the magnetic metals Cr, Fe and Co too low in energy beside many of their compounds, so one that has been made can seem unstable, most of all where that element is among its competing phases. In our tests, the formation energies of CoSb, Co₂P, Zr₂Co, HfCo₂, FeGe, FeSi and Cr₃Si lay about 0.1 to 0.2 eV per atom above measured ones, but those of Pt's alloys with Cr or Fe (CrPt₃, FePt, FePt₃ and Fe₃Pt) lay about as far below.", "In our tests r²SCAN made most magnetic metals' net moments too large, a few by over half. A weak moment can be several times too large, and even a large one may not be real."], "values": {"volume_Å3_per_atom": 12.98, "density_g_per_cm3": 8.99, "formation_energy_eV_per_atom": -0.07, "cohesive_energy_eV_per_atom": 5.34, "band_gap_eV": 0.0, "magnetic_order": "ferromagnetic", "net_spin_moment_μB_per_formula_unit": 3.32, "largest_atomic_spin_moment_μB": 1.6}, "structure": {"origin_choice": 2, "cell": {"a": 6.778}, "sites": [["Nb", "8a", 0.125, 0.125, 0.125], ["Co", "16d", 0.5, 0.5, 0.5]], "relaxed_in": "r²SCAN", "starting_structure": "a measured one from the Crystallography Open Database", "before_relaxation": {"space_group": "Fd-3m", "origin_choice": 2, "cell": {"a": 6.774}, "sites": [["Nb", "8a", 0.125, 0.125, 0.125], ["Co", "16d", 0.5, 0.5, 0.5]]}}, "measured": ["Measured at an unlisted temperature: a = 6.774 Å (Pargeter and Hume-Rothery, Journal of the Less-Common Metals 12, 366, 1967; COD 1525052). The relaxed volume is 0.2% larger."], "notes_on_the_results": {"notes": ["Relaxed NbCo₂: space group Fd-3m, 6 atoms in the primitive cell, 12.98 Å³ per atom, 8.99 g/cm³", "Neighbours: Nb has 12 Co at 2.81 Å and 4 Nb at 2.94 Å. Co has 6 Co at 2.40 Å and 6 Nb at 2.81 Å [icosahedron].", "Formation energy: −0.070 eV per atom, from bcc Nb (space group Im-3m) and ferromagnetic fcc Co (space group Fm-3m, lower in r²SCAN than its usual form).", "Cohesive energy: 5.34 eV per atom, from free atoms. The elements' own are Nb 6.40, Co 4.70. These all leave out spin–orbit coupling, which usually lowers a free atom's energy more than a bound one's, and so would probably lower the crystal's cohesive energy by up to about 0.09 eV per atom.", "Magnetism: ferromagnetic, with a net moment of 3.32 μB per formula unit (μ₀M = 0.995 T). The moments within atomic spheres, whose radii are about 0.4 of each atom's shortest bond and so grow with it, are Nb 0.28, Co 1.60 μB.", "This is the lowest state found from six collinear starts. On the structure relaxed from parallel spins, rougher runs with fewer k-points give the states these energies in meV per Co, by the share of Co–Co pairs that are opposed: parallel, 0; 1/4 at 2.40 Å and half at 4.15 Å, +90; 2/3 at 2.40 Å and 2/3 at 4.15 Å, +113; 2/3 at 2.40 Å and 1/3 at 4.15 Å, +113. With each relaxed and with the full k-points, the best other state lies 65 meV per Co higher. The list leaves out further states, from +120 up.", "Band gap (r²SCAN): none, so it is a metal. The density of states at the Fermi level, averaged over about 0.1 eV, is 0.69 per eV per atom. Its spin polarisation is 7%, in favour of the majority spin."]}, "run_times": {"this_calculation": ["VASP, r²SCAN single point, 9 runs: from 98 s (6 atoms, 4×4×4 k-mesh, spin-polarised, light settings) to 26 min (12 atoms, 216 k-points, spin-polarised, light settings) on 4 vCPUs (AMD EPYC), summing to 81 min.", "VASP, r²SCAN single point, 3 runs (spin-polarised): from 4.5 min (6 atoms, 600 k-points) to 70 min (12 atoms, 338 k-points) on 16 vCPUs, summing to 84 min.", "The learned potential PET-OMat, finite-difference Hessian to precondition DFT's relaxation, 3 runs: from 7 s to 8 s (both of those: 6 atoms) on 4 vCPUs (AMD EPYC), summing to 22 s.", "VASP, r²SCAN relaxation, 3 runs (spin-polarised): from 3.8 min (6 atoms, 7×7×7 k-mesh, 2 steps) to 36 min (12 atoms, 196 k-points, 4 steps) on 16 vCPUs (AMD EPYC), summing to 52 min.", "VASP, r²SCAN single point with band energies (6 atoms, 9×9×9 k-mesh, bands at 68 k-points, spin-polarised): 5.3 min on 16 vCPUs (AMD EPYC).", "Together these used 43 vCPU-hours."]}}